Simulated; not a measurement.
{"formula": "CsYZnSe3", "space_group": "Cmcm", "property": "infrared spectrum", "method": {"name": "r²SCAN+rVV10, from the harmonic vibrations at Γ and the Born charges, with the response to a field in r²SCAN", "program": "dft", "known_error": "In our tests of r²SCAN on 200 measured infrared and Raman lines of 41 crystals, half of the frequencies were within 1.6% and nine in ten within 7%, soft ones worst, but no intensity was compared with a measurement."}, "notes": ["By symmetry, the optical modes are 5Ag + 4B1g + B2g + 5B3g, seen in Raman spectra alone; 6B1u + 6B2u + 4B3u, seen in infrared spectra alone; and 2Au, seen in neither.", "Only a few kinds of bond are examined in naming a mode's motion, so it may also stretch others.", "The lines are at their harmonic, transverse frequencies. Stability away from Γ wasn't calculated. Intensities are areas, averaged over directions and for a mole of the formula as it's written. A relative one has the largest as 100, and is null where symmetry forbids the line. Brackets give the direction of the field that is absorbed. Only the main shares of the kinetic energy are given.", "The remaining notes are on the crystal's structure and ground state.", "The gap in r²SCAN+rVV10 is typically 20 to 30% too narrow, by our tests."], "structure": {"cell": {"a": 4.129, "b": 15.784, "c": 10.908}, "sites": [["Cs", "4c", 0, 0.2589, 0.25], ["Y", "4a", 0, 0, 0], ["Zn", "4c", 0, 0.5409, 0.25], ["Se", "4c", 0, 0.946, 0.25], ["Se", "8f", 0, 0.3807, 0.5587]], "relaxed_in": "r²SCAN+rVV10", "starting_structure": "a measured one from the Crystallography Open Database"}, "values": {"infrared_active_lines": 16, "strongest_line_cm-1": 148, "its_intensity_km_per_mol": 466, "total_intensity_km_per_mol": 1163, "highest_polar_longitudinal_frequency_cm-1": 250, "lines": [{"frequency_cm-1": 39, "symmetry": "B1u (∥ c)", "relative_intensity": 0, "raman_active": false, "kinetic_energy": "Cs 46%, Se 31%, Y 19%"}, {"frequency_cm-1": 47, "symmetry": "B1g", "relative_intensity": null, "raman_active": true, "kinetic_energy": "Cs 88%"}, {"frequency_cm-1": 51, "symmetry": "Ag", "relative_intensity": null, "raman_active": true, "kinetic_energy": "Cs 49%, Se 28%, Zn 22%"}, {"frequency_cm-1": 51, "symmetry": "B3g", "relative_intensity": null, "raman_active": true, "kinetic_energy": "Cs 99%"}, {"frequency_cm-1": 60, "symmetry": "B3u (∥ a)", "relative_intensity": 0, "raman_active": false, "kinetic_energy": "Cs 74%"}, {"frequency_cm-1": 61, "symmetry": "Au", "relative_intensity": null, "raman_active": false, "kinetic_energy": "Se 59%, Y 41%"}, {"frequency_cm-1": 68, "symmetry": "B1u (∥ c)", "relative_intensity": 2, "raman_active": false, "kinetic_energy": "Se 45%, Cs 28%, Y 24%"}, {"frequency_cm-1": 77, "symmetry": "B1g", "relative_intensity": null, "raman_active": true, "kinetic_energy": "Zn 52%, Se 37%"}, {"frequency_cm-1": 80, "symmetry": "Ag", "relative_intensity": null, "raman_active": true, "kinetic_energy": "Cs 49%, Se 30%, Zn 21%"}, {"frequency_cm-1": 81, "symmetry": "B2u (∥ b)", "relative_intensity": 9, "raman_active": false, "kinetic_energy": "Cs 74%, Se 18%"}, {"frequency_cm-1": 85, "symmetry": "B2u (∥ b)", "relative_intensity": 0, "raman_active": false, "kinetic_energy": "Se 50%, Zn 31%, Y 18%"}, {"frequency_cm-1": 85, "symmetry": "B3g", "relative_intensity": null, "raman_active": true, "kinetic_energy": "Se 65%, Zn 35%"}, {"frequency_cm-1": 88, "symmetry": "B3u (∥ a)", "relative_intensity": 0, "raman_active": false, "kinetic_energy": "Zn 42%, Se 41%, Y 17%"}, {"frequency_cm-1": 110, "symmetry": "B1u (∥ c)", "relative_intensity": 9, "raman_active": false, "kinetic_energy": "Se 47%, Y 37%, Zn 16%"}, {"frequency_cm-1": 126, "symmetry": "B2g", "relative_intensity": null, "raman_active": true, "kinetic_energy": "Se 100%"}, {"frequency_cm-1": 129, "symmetry": "B1g", "relative_intensity": null, "raman_active": true, "kinetic_energy": "Se 94%"}, {"frequency_cm-1": 136, "symmetry": "B2u (∥ b)", "relative_intensity": 0, "raman_active": false, "kinetic_energy": "Y 52%, Se 28%, Zn 20%"}, {"frequency_cm-1": 146, "symmetry": "B3g", "relative_intensity": null, "raman_active": true, "kinetic_energy": "Se 97%"}, {"frequency_cm-1": 148, "symmetry": "B3u (∥ a)", "relative_intensity": 100, "raman_active": false, "kinetic_energy": "Se 44%, Y 35%, Zn 21%", "motion": "stretches Zn–Se"}, {"frequency_cm-1": 150, "symmetry": "B1g", "relative_intensity": null, "raman_active": true, "kinetic_energy": "Se 62%, Zn 38%", "motion": "stretches Zn–Se"}, {"frequency_cm-1": 151, "symmetry": "Au", "relative_intensity": null, "raman_active": false, "kinetic_energy": "Y 59%, Se 41%"}, {"frequency_cm-1": 154, "symmetry": "B3u (∥ a)", "relative_intensity": 4, "raman_active": false, "kinetic_energy": "Se 57%, Y 22%, Zn 20%", "motion": "stretches Zn–Se"}, {"frequency_cm-1": 157, "symmetry": "Ag", "relative_intensity": null, "raman_active": true, "kinetic_energy": "Se 98%"}, {"frequency_cm-1": 168, "symmetry": "Ag", "relative_intensity": null, "raman_active": true, "kinetic_energy": "Se 86%"}, {"frequency_cm-1": 168, "symmetry": "B2u (∥ b)", "relative_intensity": 0, "raman_active": false, "kinetic_energy": "Se 91%"}, {"frequency_cm-1": 171, "symmetry": "B1u (∥ c)", "relative_intensity": 71, "raman_active": false, "kinetic_energy": "Y 46%, Se 36%, Zn 18%"}, {"frequency_cm-1": 188, "symmetry": "B1u (∥ c)", "relative_intensity": 24, "raman_active": false, "kinetic_energy": "Se 60%, Y 39%"}, {"frequency_cm-1": 188, "symmetry": "B3g", "relative_intensity": null, "raman_active": true, "kinetic_energy": "Se 100%"}, {"frequency_cm-1": 197, "symmetry": "Ag", "relative_intensity": null, "raman_active": true, "kinetic_energy": "Se 58%, Zn 42%", "motion": "stretches Zn–Se"}, {"frequency_cm-1": 207, "symmetry": "B2u (∥ b)", "relative_intensity": 9, "raman_active": false, "kinetic_energy": "Y 70%, Se 29%"}, {"frequency_cm-1": 231, "symmetry": "B2u (∥ b)", "relative_intensity": 14, "raman_active": false, "kinetic_energy": "Se 38%, Zn 34%, Y 28%", "motion": "stretches Zn–Se"}, {"frequency_cm-1": 235, "symmetry": "B3g", "relative_intensity": null, "raman_active": true, "kinetic_energy": "Zn 62%, Se 38%", "motion": "stretches Zn–Se"}, {"frequency_cm-1": 240, "symmetry": "B1u (∥ c)", "relative_intensity": 4, "raman_active": false, "kinetic_energy": "Zn 49%, Se 35%, Y 17%", "motion": "stretches Zn–Se"}]}, "ground_state": {"method": "r²SCAN+rVV10", "program": "dft", "energy_above_hull_meV_per_atom": 0, "magnetic_order": "none"}, "notes_on_the_results": {"notes": ["The Born charges, as means over directions and each element's atoms, are 1.42 for Cs, 3.47 for Y, 1.55 for Zn and −2.14 for Se. A line's dipole needn't follow from the mean Born charges, since their principal values run from 1.12 to 1.90 for Cs, from 1.64 to 4.48 for Y, from 0.82 to 1.96 for Zn and from −3.15 to −1.18 for Se."]}, "run_times": {"this_property": ["r²SCAN+rVV10 finite-difference Γ-point phonons with their ground state (12 atoms, 81 k-points): 84 s on 16 vCPUs (AMD EPYC).", "r²SCAN DFPT permittivity and Born charges with their ground state (12 atoms, 81 k-points, further k-points of its own for the field's response): 76 s on 16 vCPUs (Intel Xeon).", "Together these used 43 vCPU-minutes."]}}